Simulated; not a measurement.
{"formula": "PbIBr", "space_group": "Pnma", "property": "point defect", "of": {"defect": "interstitial H"}, "method": {"name": "r²SCAN+rVV10 supercell at one k-point, searched from several starting structures in PBEsol, corrected for its size, and set against HSE06's band edges", "program": "VASP 6.6.1, with our DFT code for the band edges and the permittivity, and pydefect 0.10.1 for the correction", "known_error": "Hydrogen's levels were 0.07 eV from measured ones on average in eight semiconductors, though in wide gaps it came out deep where a shallow state is also seen; formation energies were 0.5 eV off for Schottky and Frenkel pairs, nearly all in halides, and a like calculation of neutral oxygen vacancies was 0.8 eV off."}, "notes": ["Charges from +1 to −1 were calculated, in a supercell of 48 atoms whose images lie 12.4 Å apart. There, at one mean-value k-point, away from Γ, VASP relaxed eleven defect structures with PBEsol, and then, with r²SCAN+rVV10, the best at each charge that the defect held. A relaxation stops, often at its first step in the second functional, once it is predicted to gain under 4 meV more in the first or 8 meV in the second, and that gain is counted. One that runs out of steps may have up to 50 meV left. The size correction (after Kumagai and Oba) uses a static permittivity of 22 to 60 by axis.", "H₂ is taken as no richer than at 1000 K and 1 bar, and all else is at 0 K. Steam and hydrogen's other gaseous compounds are counted only as solids at 0 K, so in a crystal that hydrogen reduces easily the true formation energy is higher.", "Only its likeliest places were calculated, so a lower one may have been missed. Only the nearest neighbours are listed, so longer bonds may be left out. In such a compound of Pb, HSE06's gap may be too wide as well as too narrow, and the levels' depths err with it. The edges' error also passes into the formation energies of charged states, and of those with a shallow or localised carrier.", "The remaining notes are on the crystal's structure and ground state.", "Without spin–orbit coupling, the gap in r²SCAN+rVV10 of a halide of Tl or Pb is typically about 10% too narrow.", "With spin–orbit coupling a gap in r²SCAN+rVV10 is usually too narrow, so it needn't be nearer the real one than the gap without."], "structure": {"cell": {"a": 8.664, "b": 4.443, "c": 10.485}, "sites": [["Pb", "4c", 0.1639, 0.25, 0.1546], ["I", "4c", 0.0004, 0.25, 0.6708], ["Br", "4c", 0.3428, 0.25, 0.4464]], "relaxed_in": "r²SCAN+rVV10", "starting_structure": "a calculated one from the Materials Project"}, "values": {"host_band_gap_eV": 3.26, "stable_charges": [1, -1], "transition_levels": [{"charges": "+1/-1", "above_valence_band_eV": 1.99, "below_conduction_band_eV": 1.27}], "formation_energy_with_fermi_level_at_valence_band_top_eV": {"+1": 0.09, "0": 2.76, "-1": 4.07}, "formation_energy_with_fermi_level_in_mid_gap_eV": 1.72, "growth_for_these_energies": {"favours_the_defect": "most", "chemical_potentials_from_elements_at_0_K_eV": {"H": -0.71}, "in_equilibrium_with": ["H₂ gas at 1000 K and 1 bar"]}}, "ground_state": {"method": "r²SCAN+rVV10", "program": "our DFT code", "energy_above_hull_meV_per_atom": 0, "magnetic_order": "none"}, "notes_on_the_results": {"notes": ["Aligned by the mean electrostatic potential, HSE06's valence-band top lies 0.30 eV below r²SCAN+rVV10's, and its conduction-band bottom 0.11 eV above r²SCAN+rVV10's, whose gap is 2.84 eV with the supercell's settings. These values leave out spin–orbit coupling, which narrows the ground state's gap by 0.75 eV. Unless it is said below, a deep level stays put while those edges move, so its depth changes by that edge's shift.", "The level (+1/−1) takes more than one electron at once (negative U), and there the charge 0 lies 0.67 eV higher.", "At a charge of +1, it has 2 Br at 1.63 to 1.76 Å. At a charge of −1, it has 2 Pb at 1.98 to 2.02 Å."]}, "run_times": {"this_property": ["Our DFT code, r²SCAN single point, 2 runs (12 atoms): 7 s (45 k-points) and 16 s (108 k-points) on 4 vCPUs (AMD EPYC).", "Our DFT code, r²SCAN single point with band energies, 3 runs (12 atoms): from 15 s (45 k-points, bands at 64 k-points) to 43 s (72 k-points, bands at 4 k-points) on 4 vCPUs, summing to 81 s.", "Our DFT code, r²SCAN single point with band energies (12 atoms, 45 k-points, bands at 27 k-points): 3 s on one H100 GPU.", "Our DFT code, HSE06 single point with band energies (12 atoms, 45 k-points, bands at 7 k-points): 3.0 min on 16 vCPUs (Intel Xeon).", "Our DFT code, r²SCAN DFPT Γ-point phonons, permittivity and Born charges with their ground state (12 atoms, 45 k-points, 84-point k-mesh for the density and further k-points of its own for the field's response): 6 s on one H100 GPU.", "Our DFT code, r²SCAN DFPT Γ-point phonons with their ground state (12 atoms, 96 k-points): 46 s on 16 vCPUs (AMD EPYC).", "pydefect, finite-size charge corrections, 11 runs: 2 to 3 s each on 4 vCPUs (AMD EPYC), summing to 27 s.", "Its runs, timed or not, include those on the perfect crystal, and any on an element, but not those behind its hull of competing phases."]}}